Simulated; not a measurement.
{"formula": "Pt13Cu3", "space_group": "Amm2", "property": "electric field gradients and quadrupole couplings", "method": {"name": "r²SCAN", "program": "dft", "known_error": "In our tests on 74 crystals, 83 quadrupole couplings of various elements lay typically 10% from the measured ones, and within 25% four times in five, though small ones can be far off."}, "notes": ["Spin–orbit coupling is left out, which can move the gradients at and beside Pt. In our tests it moved some heavy elements' by next to nothing, and Bi's in Bi₂Se₃ by over half."], "caution": "Some of these results are doubtful; see the notes after them.", "structure": {"cell": {"a": 7.777, "b": 7.777, "c": 7.766}, "sites": [["Pt", "2a", 0, 0, 0.0001], ["Pt", "2a", 0, 0, 0.4886], ["Pt", "2b", 0.5, 0, 0.0001], ["Pt", "4c", 0.2556, 0, 0.7394], ["Pt", "4d", 0, 0.2502, 0.7432], ["Pt", "4e", 0.5, 0.2445, 0.2473], ["Pt", "8f", 0.2532, 0.2497, 0.4938], ["Cu", "2b", 0.5, 0, 0.4913], ["Cu", "4c", 0.2517, 0, 0.2471]], "relaxed_in": "r²SCAN", "starting_structure": "a calculated one from the Alexandria database"}, "values": {"sites": null}, "ground_state": {"method": "r²SCAN", "program": "dft", "energy_above_hull_meV_per_atom": 34, "magnetic_order": "none"}, "notes_on_the_results": {"notes": ["The gradients are for atoms at rest. Vzz is the tensor's principal value of largest size, in 10²¹ V/m², and η its asymmetry. A site's number counts its element's sites in the structure's order. None is given as a value, since a gradient at Pt didn't settle.", "At Pt1, Vzz = +2.87 along b and η = 0.59. A coarser mesh of k-points changes it by 8%.", "At Pt2, Vzz = −2.35 along a and η = 0.30. A coarser mesh of k-points changes it by 6%.", "At Pt3, Vzz = +2.95 along a and η = 0.81.", "At Pt4, Vzz = +3.59 at 27° to its shortest bond (to Cu) and η = 0.27. A coarser mesh of k-points changes it by 8%.", "At Pt5, Vzz = −1.10 at 41° to its shortest bond (to Pt) and η = 0.80. A coarser mesh of k-points changes it by 14%.", "At Pt6, Vzz = +0.94 at 24° to its shortest bond (to Cu) and η = 0.82. A coarser mesh of k-points changes it by 17%.", "The gradient at Pt7 didn't settle, since its Vzz of about −1.08 changes by 0.30 on a coarser mesh of k-points.", "By Löwdin's projections, Pt1's d orbitals hold 9.01 electrons, and dxy + dx²−y² − (dxz + dyz)/2 − dz² is +0.12, with z along the axis of Vzz; Pt3's d orbitals hold 8.94 electrons, and dxy + dx²−y² − (dxz + dyz)/2 − dz² is −0.02, with z along the axis of Vzz; Pt4's d orbitals hold 8.98 electrons, and dxy + dx²−y² − (dxz + dyz)/2 − dz² is −0.05, with z along the axis of Vzz. These counts move charge from anions to cations, so they compare only between sites with like neighbours, and to about 0.03 electron. A positive imbalance makes Vzz more positive, but uneven p orbitals, which aren't counted, often outweigh it.", "Vzz at other sites: Cu1 −1.16 (with η = 0.80, so of unsure sign), Cu2 +0.36.", "At another element's site that isn't called unsure, a coarser mesh of k-points may change the gradient by up to a quarter, or by 0.04 × 10²¹ V/m² where it is small."]}, "run_times": {"this_property": ["r²SCAN single point with electric field gradients, 2 runs (16 atoms, 800 eV cutoff): 2.3 min (392 k-points) and 3.8 min (768 k-points) on 16 vCPUs (Intel Xeon).", "r²SCAN single point (16 atoms, 392 k-points): 52 s on 16 vCPUs (Intel Xeon).", "Together these used 1.9 vCPU-hours."]}}